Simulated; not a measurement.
{"formula": "LaMnF5", "space_group": "C2/c", "property": "orbital make-up of the electronic states", "method": {"name": "r²SCAN+U (U = 1.7 eV on Mn), with Löwdin's projections of the states", "program": "our DFT code", "known_error": "In our tests on eleven compounds of Cr to Ni, VASP's U, which acts on other orbitals than our DFT code's, gave the d states 1 to 9 points more of the valence edge, in one made the lowest empty state another band's, and moved the d states' centre up by up to 0.4 eV and the anion's p down by up to 0.6 in the five where those were compared, while another choice of orbitals often changes a share by 10 to 60% of itself."}, "notes": ["Our DFT code projects the states on free atoms' orbitals, made orthogonal by Löwdin's method, and our own script averages over energy, so counts and shares are approximate.", "A shell's centre is the mean energy of the middle 80% of its filled states, over all its element's atoms, and its marks are the means around their 10% and 90% points. Its count includes its share of the bonds, so a formally empty shell has one too.", "What a shell has below the lowest energy that is counted, as in the 2s bands of N, O and F, is left out, so its count can be short.", "Energies are from the valence-band top, and states are counted down to −12 eV. A shell may have gaps between its marks, so its centre is a mean and needn't be a level. Weight in a distant band can pull a mark far out, and the centre too.", "The U lowers the filled states of the shell that it acts on and raises the empty ones, so these figures depend on its size.", "The shares of the highest filled and the lowest empty state are means over any states that are degenerate with them. Those within 0.3 eV can differ, since a flatter band nearby can outweigh that state.", "The rest of the states lies in shells that aren't named, such as most elements' outer s, or in no orbital, as between the atoms. At the lowest empty state it is so large that the named shells are a poor description. Most metals' empty p shells aren't projected on, so their neighbours' counts and shares take in part of that weight.", "The d shell of La is wide enough to take in part of the neighbours' states, so its weight in the filled states can be too high.", "The f shell of La is empty in the free atom, so its count is mixed in from other states, and its weight in the filled states depends much on the projection.", "r²SCAN puts the empty f levels of La too low, so their share of the lowest empty states can be too high.", "The remaining notes are on the crystal's structure and ground state.", "In our tests on five chlorides and bromides, the gap in r²SCAN with a U was up to 1.5 eV too narrow. We have tested no fluoride, whose gap may be several eV too narrow.", "r²SCAN+U can choose the wrong magnetic order, or give one to a crystal that really has none."], "structure": {"cell": {"a": 9.526, "b": 6.965, "c": 8.054, "beta": 114.9}, "sites": [["La", "4e", 0, 0.4469, 0.25], ["Mn", "4a", 0, 0, 0], ["F", "4e", 0, 0.1003, 0.25], ["F", "8f", 0.0074, 0.3095, 0.9677], ["F", "8f", 0.2375, 0.0198, 0.6216]], "relaxed_in": "r²SCAN+U (U = 1.7 eV on Mn)", "starting_structure": "a guess, made by putting other elements into a known structure and scaling its cell"}, "values": {"filled_shells": {"La 5d": {"electrons_per_atom": 0.9, "centre_eV": -4.8, "lower_mark_eV": -5.8, "upper_mark_eV": -3.4}, "La 4f": {"electrons_per_atom": 0.2, "centre_eV": -4.09, "lower_mark_eV": -5.1, "upper_mark_eV": -2.4}, "Mn 3d": {"electrons_per_atom": 5.1, "centre_eV": -1.75, "lower_mark_eV": -5.0, "upper_mark_eV": -0.2}, "F 2p": {"electrons_per_atom": 5.6, "centre_eV": -4.23, "lower_mark_eV": -5.5, "upper_mark_eV": -3.2}}, "shares_within_0.3_eV_of_the_valence_band_top_percent": {"Mn 3d": 70, "F 2p": 25, "La 5d": 1, "La 4f": 1, "the rest": 4}, "shares_within_0.3_eV_of_the_conduction_band_bottom_percent": {"La 4f": 97, "La 5d": 1, "F 2p": 1, "the rest": 1}, "shares_of_the_highest_filled_state_percent": {"Mn 3d": 69, "F 2p": 26, "La 5d": 1, "La 4f": 1, "the rest": 3}, "shares_of_the_lowest_empty_state_percent": {"La 4f": 30, "La 5d": 2, "F 2p": 1, "Mn 3d": 1, "the rest": 66}}, "ground_state": {"method": "r²SCAN+U", "program": "our DFT code", "energy_above_hull_meV_per_atom": 102, "magnetic_order": "antiferromagnetic"}, "run_times": {"this_property": ["Our DFT code, r²SCAN+U single point with density of states (14 atoms, 100 k-points, 800-point k-mesh for the density of states, spin-polarised): 2.1 min on 16 vCPUs (AMD EPYC)."]}}